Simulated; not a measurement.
{"material": "amorphous SiO₂/largely crystalline HfO₂ with an oxide layer of 50% P and 50% Yb, at 3.6×10¹⁴ cations/cm²", "family": "thinner and thicker dipole layers between amorphous silica and largely crystalline hafnia", "design": {"dopant": "P", "codopant": "Yb", "share": 50, "cations": 4}, "added_cations_1e14_per_cm2": {"P": 1.81, "Yb": 1.81}, "method": "Learned potentials made this structure. NEP89 quenched the two films, and PET-MAD relaxed them, and then, with every mass set to 25 u, melted the middle of the stack at 5000 K, held it at 3200 K for 4.5 ps, cooled it to 1400 K in 9 ps and then to 100 K, and relaxed it. r²SCAN in VASP at 420 eV (PAW, Γ point, dipole correction) then relaxed it for up to 12 steps, towards 0.12 eV/Å. Atoms tagged 0 stayed where the potentials put them, and those tagged 2 moved as one body. A threshold shift is the vacuum step of a blank, which is the same stack with a layer of HfO₂, less this stack's. The learned potential is poor for open 4f shells, so it melted Lu in place of Yb, and only the DFT relaxation tells the two apart. There Yb is trivalent, with its 4f electrons held in the core, so their levels are left out of the gap. In trials with P alone, at eight cations a cell, no chain of bonds joined the silica to the hafnia in 3 of 16 cells. The shift of such a cell is that of two separate faces with the oxide between them, and not of a bonded gate stack. Our DFT code has no PAW file of Eu, Gd or Yb with 4f in the core, so VASP calculated these cells. The undoped ones are our DFT code's. The blank's layer has as many cations as this one. What HSE06 adds to the blank is taken from a blank with eight. No cell was tested for whether bonds still join the silica to the hafnia.", "check_against_measurements": "At this dose the method failed its check. With La, Al and Y, mean shifts from the blank were 0.165 V off, where predicting no shift gives 0.166, though the three came out in the measured order. From the stack with no layer, which wasn't the check's zero, they were 0.05 V off. The measured values were interpolated or scaled from other doses, and the other elements and quantities are unchecked at this one. No measured shift was compared for P. No measured shift was compared for Yb.", "limits": "There is no silicon channel, gate metal or fixed charge, and the layer was put at the interface by hand. The potentials have no explicit long-range electrostatics. PET-MAD's energies favour large dipoles more than r²SCAN's do, so it probably exaggerates differences between layers. The slab's free faces can set its gap. The melt's height is fixed by an assumed volume for each oxide, which the added thickness mostly repeats.", "note": "This is one small glass. Its step scatters from glass to glass by 0.6 to 1.2 V, depending on the layer, so only the mean of many is a prediction. A state's shares are of its weight inside VASP's PAW spheres, and another division would give other shares.", "zero_of_the_shifts": "The blank only adds HfO₂ to HfO₂, which should shift nothing, yet its vacuum step lies 0.21 ± 0.05 V from that of the stack with no layer, for an unknown cause. So the zero of these shifts is unsure by about that much, and those from the blank were mostly more negative than the measured ones. This layer's mean shift is negative from the blank and positive from the stack with no layer, so the calculation doesn't show which way it moves a threshold.", "threshold_shift_of_all_cells_V": {"mean": -0.205, "standard_error": 0.078, "cells": 126, "mean_from_the_stack_with_no_layer": 0.014}, "r2SCAN": {"vacuum_step_hafnia_less_silica_eV": -1.202, "slab_gap_eV": 4.156, "highest_filled_state_shares": {"O": 0.94, "Si": 0.0, "Hf": 0.06, "Yb": 0.0, "P": 0.0}, "lowest_empty_state_shares": {"O": 0.14, "Si": 0.0, "Hf": 0.8, "Yb": 0.05, "P": 0.0}, "threshold_shift_V": 0.014, "largest_force_left_eV_per_angstrom": 0.101, "dopants": {"P": {"effective_coordination_number": 3.94, "oxygen_bond_angstrom": 1.525, "share_of_its_oxygens_on_Si": 0.12, "share_of_its_oxygens_on_Hf": 0.62}, "Yb": {"effective_coordination_number": 5.39, "oxygen_bond_angstrom": 2.19, "share_of_its_oxygens_on_Si": 0.5, "share_of_its_oxygens_on_Hf": 0.58}}, "Si_O_Si_bridges": 43, "oxygens_on_one_Si": 10, "O_O_bonds": 0}, "structure_from_the_learned_potentials": {"cell_angstrom": [10.5, 10.5, 28.0], "elements": "O O O O O O Si O O O O O Si Si O O Si O O Si O O Si Si O O O Si O Si Si O O O O O Si O O O Si O O Si Si Si O Si Si Si Si Si O O Si Si O O O O O Si O O Si O O O O O O O Hf O Hf Hf O Hf Hf Hf O Hf O O O O O O O Hf Hf O Hf Hf O O O O Hf O O O Hf O O O O Hf O O O O O Hf O O O Hf Hf Hf O Hf O O O Hf Hf O O O O O O O O O O Hf Hf O O O Hf O O Yb O O O O O P Yb O P O", "tags": "110111010000111101000011111101010110011010100010111110011111100110000001211121212222122121212111212211212112111221112111122221221122122221211122111111111111", "positions_angstrom": [[8.936, 3.789, 10.776], [8.763, 7.254, 14.552], [5.738, 10.232, 6.213], [6.06, 4.66, 13.07], [3.728, 7.236, 14.483], [4.094, 0.777, 10.823], [6.43, 6.566, 7.441], [2.2, 5.988, 11.531], [1.25, 0.537, 7.326], [0.655, 1.933, 5.205], [3.642, 8.702, 6.651], [6.142, 5.999, 8.963], [5.24, 4.387, 11.748], [5.197, 6.899, 9.954], [10.05, 1.352, 9.015], [5.027, 9.805, 12.687], [0.728, 7.141, 7.842], [2.28, 1.946, 9.303], [9.621, 7.134, 5.295], [8.644, 1.46, 8.18], [10.139, 5.967, 7.599], [3.02, 0.403, 5.533], [5.296, 7.397, 14.7], [8.8, 0.288, 12.314], [6.206, 7.565, 13.32], [7.707, 9.539, 12.274], [10.1, 5.98, 11.478], [2.366, 4.593, 12.352], [0.461, 9.756, 5.1], [6.227, 8.82, 12.214], [0.999, 1.764, 8.362], [4.867, 5.823, 11.073], [2.16, 6.698, 7.19], [0.93, 7.165, 9.44], [6.195, 3.397, 10.864], [4.944, 6.432, 6.727], [1.363, 0.512, 5.709], [7.655, 2.38, 9.054], [9.265, 0.777, 13.823], [7.773, 0.113, 7.954], [3.183, 0.591, 9.5], [8.379, 9.39, 5.783], [5.038, 3.195, 15.472], [7.14, 9.61, 6.841], [4.124, 10.233, 6.59], [3.674, 7.267, 7.362], [3.772, 1.517, 13.552], [10.28, 2.947, 6.19], [0.916, 6.827, 11.012], [5.508, 9.842, 16.655], [1.208, 9.789, 11.386], [7.666, 2.776, 10.613], [0.969, 3.777, 11.97], [0.056, 8.493, 7.246], [9.87, 8.713, 5.794], [3.822, 0.403, 12.425], [10.226, 10.472, 11.553], [0.914, 8.248, 11.737], [3.706, 3.797, 11.899], [5.93, 6.089, 15.474], [8.014, 1.511, 11.583], [9.252, 5.818, 6.243], [8.962, 2.128, 6.728], [5.89, 8.176, 10.738], [9.964, 4.401, 11.846], [9.746, 4.379, 5.599], [3.961, 7.389, 8.957], [6.796, 8.162, 7.504], [7.65, 5.815, 6.648], [4.055, 0.388, 8.084], [0.745, 3.134, 7.506], [1.988, 10.0, 9.939], [5.206, 6.673, 21.37], [9.291, 9.33, 18.54], [0.2, 0.432, 15.521], [5.754, 5.782, 17.59], [5.205, 2.789, 22.843], [7.584, 8.395, 18.792], [3.456, 4.085, 22.473], [2.946, 0.486, 18.435], [1.706, 2.79, 22.845], [6.957, 9.336, 22.471], [10.456, 0.306, 21.085], [6.956, 2.835, 20.889], [3.93, 6.469, 17.14], [5.208, 8.041, 22.841], [5.206, 10.482, 22.895], [1.133, 0.528, 17.257], [3.454, 2.834, 20.888], [9.152, 2.794, 14.782], [3.456, 9.336, 22.471], [4.876, 4.066, 18.458], [6.954, 4.085, 22.473], [10.246, 1.936, 18.379], [7.171, 2.242, 14.544], [4.997, 1.423, 19.226], [3.456, 0.307, 21.081], [10.297, 3.846, 18.056], [8.704, 6.672, 21.371], [10.459, 8.086, 20.884], [1.828, 7.753, 17.049], [1.731, 1.969, 19.251], [10.456, 9.333, 22.472], [2.481, 4.727, 13.985], [3.457, 5.558, 21.084], [7.365, 6.967, 17.447], [8.476, 1.713, 19.221], [1.705, 6.671, 21.369], [1.939, 9.346, 19.077], [7.315, 4.53, 18.395], [3.256, 2.045, 17.147], [8.706, 8.04, 22.842], [8.705, 10.482, 22.9], [6.573, 2.655, 18.841], [2.363, 4.463, 16.693], [5.257, 7.034, 19.172], [10.457, 2.833, 20.891], [0.318, 8.055, 18.588], [8.981, 5.309, 17.682], [2.975, 3.571, 18.331], [10.383, 8.967, 15.325], [5.207, 1.422, 21.37], [3.457, 8.085, 20.886], [1.706, 5.231, 22.896], [5.205, 5.231, 22.897], [2.453, 6.273, 15.665], [1.706, 1.422, 21.372], [8.707, 2.791, 22.846], [2.286, 10.278, 12.496], [6.636, 9.801, 17.778], [8.702, 5.231, 22.899], [6.954, 5.558, 21.083], [1.752, 6.638, 19.292], [6.959, 8.086, 20.885], [1.705, 8.04, 22.84], [6.958, 0.31, 21.083], [1.707, 10.481, 22.898], [3.311, 7.762, 18.595], [10.455, 4.085, 22.475], [0.743, 2.232, 14.806], [4.103, 9.579, 17.497], [0.693, 6.674, 14.704], [8.708, 1.423, 21.374], [10.454, 5.558, 21.085], [9.087, 6.768, 19.234], [7.547, 5.553, 14.126], [5.455, 0.699, 15.722], [9.382, 1.542, 16.499], [5.666, 8.683, 15.588], [9.212, 4.186, 13.289], [8.593, 4.479, 15.811], [6.09, 2.139, 15.621], [2.929, 2.827, 14.969], [9.929, 7.006, 16.806], [10.043, 7.478, 15.294], [6.836, 2.257, 16.946]]}, "structure_after_r2SCAN": {"cell_angstrom": [10.5, 10.5, 28.0], "elements": "O O O O O O Si O O O O O Si Si O O Si O O Si O O Si Si O O O Si O Si Si O O O O O Si O O O Si O O Si Si Si O Si Si Si Si Si O O Si Si O O O O O Si O O Si O O O O O O O Hf O Hf Hf O Hf Hf Hf O Hf O O O O O O O Hf Hf O Hf Hf O O O O Hf O O O Hf O O O O Hf O O O O O Hf O O O Hf Hf Hf O Hf O O O Hf Hf O O O O O O O O O O Hf Hf O O O Hf O O Yb O O O O O P Yb O P O", "tags": "110111010000111101000011111101010110011010100010111110011111100110000001211121212222122121212111212211212112111221112111122221221122122221211122111111111111", "positions_angstrom": [[8.894, 3.836, 10.667], [8.832, 7.286, 14.387], [5.738, 10.232, 6.213], [6.07, 4.667, 12.995], [3.758, 7.182, 14.339], [4.083, 0.776, 10.81], [6.43, 6.566, 7.441], [2.176, 6.027, 11.517], [1.25, 0.537, 7.326], [0.655, 1.933, 5.205], [3.642, 8.702, 6.651], [6.142, 5.999, 8.963], [5.214, 4.399, 11.694], [5.197, 6.911, 9.939], [10.047, 1.362, 9.014], [4.984, 9.771, 12.641], [0.728, 7.141, 7.842], [2.279, 1.947, 9.299], [9.621, 7.134, 5.295], [8.644, 1.46, 8.18], [10.139, 5.967, 7.599], [3.02, 0.403, 5.533], [5.318, 7.384, 14.582], [8.781, 0.328, 12.235], [6.244, 7.566, 13.218], [7.679, 9.594, 12.21], [10.07, 6.003, 11.409], [2.337, 4.603, 12.279], [0.461, 9.756, 5.1], [6.223, 8.845, 12.146], [0.999, 1.764, 8.362], [4.84, 5.851, 11.059], [2.16, 6.698, 7.19], [0.933, 7.201, 9.43], [6.15, 3.414, 10.788], [4.944, 6.432, 6.727], [1.363, 0.512, 5.709], [7.621, 2.387, 8.999], [9.281, 0.804, 13.734], [7.773, 0.113, 7.954], [3.179, 0.588, 9.487], [8.379, 9.39, 5.783], [5.062, 3.204, 15.299], [7.14, 9.61, 6.841], [4.124, 10.233, 6.59], [3.674, 7.267, 7.362], [3.752, 1.506, 13.517], [10.28, 2.947, 6.19], [0.894, 6.863, 10.997], [5.542, 9.875, 16.498], [1.172, 9.806, 11.345], [7.626, 2.81, 10.545], [0.954, 3.794, 11.833], [0.056, 8.493, 7.246], [9.87, 8.713, 5.794], [3.794, 0.389, 12.396], [10.192, 10.494, 11.463], [0.859, 8.277, 11.729], [3.682, 3.808, 11.834], [5.994, 6.099, 15.353], [8.002, 1.559, 11.519], [9.252, 5.818, 6.243], [8.962, 2.128, 6.728], [5.91, 8.198, 10.672], [9.947, 4.416, 11.729], [9.746, 4.379, 5.599], [3.961, 7.389, 8.957], [6.796, 8.162, 7.504], [7.65, 5.815, 6.648], [4.055, 0.388, 8.084], [0.745, 3.134, 7.506], [1.982, 9.997, 9.914], [5.249, 6.75, 21.174], [9.346, 9.367, 18.312], [0.21, 0.465, 15.355], [5.799, 5.838, 17.446], [5.248, 2.866, 22.648], [7.644, 8.449, 18.606], [3.498, 4.162, 22.278], [2.934, 0.499, 18.234], [1.749, 2.866, 22.65], [7.0, 9.413, 22.275], [10.499, 0.383, 20.889], [6.998, 2.912, 20.693], [3.99, 6.531, 16.967], [5.251, 8.118, 22.646], [5.248, 10.558, 22.7], [1.186, 0.568, 17.064], [3.497, 2.911, 20.693], [9.17, 2.832, 14.687], [3.499, 9.412, 22.275], [4.95, 4.118, 18.302], [6.996, 4.162, 22.278], [10.287, 1.981, 18.212], [7.21, 2.262, 14.383], [5.054, 1.523, 19.059], [3.499, 0.384, 20.886], [10.29, 3.877, 17.863], [8.747, 6.748, 21.176], [10.502, 8.163, 20.689], [1.873, 7.774, 16.879], [1.771, 1.998, 19.08], [10.499, 9.41, 22.277], [2.444, 4.718, 13.913], [3.5, 5.635, 20.888], [7.402, 7.027, 17.286], [8.527, 1.776, 19.049], [1.748, 6.748, 21.173], [1.958, 9.376, 18.888], [7.364, 4.592, 18.218], [3.312, 2.069, 17.001], [8.749, 8.117, 22.646], [8.748, 10.559, 22.705], [6.634, 2.727, 18.662], [2.433, 4.497, 16.632], [5.288, 7.082, 19.01], [10.5, 2.91, 20.696], [0.361, 8.09, 18.392], [9.014, 5.362, 17.504], [3.08, 3.558, 18.235], [10.436, 9.003, 15.181], [5.25, 1.499, 21.175], [3.5, 8.161, 20.691], [1.748, 5.308, 22.701], [5.248, 5.308, 22.702], [2.488, 6.268, 15.543], [1.749, 1.498, 21.177], [8.75, 2.867, 22.65], [2.244, 10.296, 12.464], [6.681, 9.838, 17.61], [8.745, 5.308, 22.704], [6.997, 5.634, 20.888], [1.795, 6.702, 19.121], [7.002, 8.163, 20.69], [1.748, 8.116, 22.644], [7.001, 0.386, 20.887], [1.75, 10.558, 22.703], [3.348, 7.802, 18.41], [10.498, 4.162, 22.279], [0.75, 2.272, 14.67], [4.142, 9.627, 17.356], [0.763, 6.722, 14.541], [8.751, 1.5, 21.178], [10.496, 5.634, 20.89], [9.131, 6.829, 19.053], [7.593, 5.594, 13.97], [5.521, 0.725, 15.568], [9.42, 1.57, 16.365], [5.642, 8.691, 15.453], [9.216, 4.183, 13.173], [8.61, 4.528, 15.666], [6.129, 2.171, 15.455], [2.938, 2.846, 14.905], [9.977, 7.026, 16.627], [10.11, 7.515, 15.124], [6.874, 2.321, 16.775]]}, "run_times": ["melt and quench of 2 cells with the learned potential PET-MAD, 64 runs (156 atoms): 1,892 to 5,159 s each on 4 vCPUs (AMD EPYC, Intel Xeon).", "r²SCAN relaxation in VASP, 128 runs (156 atoms): 728 to 9,802 s each on 16 vCPUs (AMD EPYC, Intel Xeon).", "HSE06 single point in VASP, 4 runs (156 atoms): 1,035 to 1,265 s each on 16 vCPUs (AMD EPYC, Intel Xeon)."]}